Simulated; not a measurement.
{"formula": "Sr2Sc2Si2O", "space_group": "I4/mmm", "property": "band gap", "method": {"name": "HSE06, without phonons or spin–orbit coupling", "program": "dft", "known_error": "In our tests HSE06 closed several narrow gaps, of up to 0.3 eV, and an optical one of 0.75 eV. A zero can also be false where the real crystal has a lower symmetry."}, "notes": ["The calculation keeps the crystal's symmetry, so it could miss a gap that needs orbitals or charges to order, or atoms to pair."], "caution": "The crystal's structure or ground state is in some doubt; see the notes after the results.", "structure": {"cell": {"a": 4.388, "c": 16.301}, "sites": [["Sr", "4e", 0, 0, 0.17], ["Sc", "4c", 0, 0.5, 0], ["Si", "4e", 0, 0, 0.3839], ["O", "2a", 0, 0, 0]], "relaxed_in": "r²SCAN", "starting_structure": "a guess, made by putting other elements into another crystal's structure, and relaxing or resizing it with learned potentials"}, "values": {"band_gap_eV": 0.0}, "ground_state": {"method": "r²SCAN", "program": "dft", "energy_above_hull_meV_per_atom": 0, "band_gap_eV": 0.0, "magnetic_order": "none"}, "notes_on_the_results": {"notes": ["The valence and conduction bands overlap, by at least 0.07 eV.", "The remaining notes are on the crystal's structure and ground state.", "The ground state's bands, in r²SCAN, touch or overlap only slightly, and that functional can close a real gap."]}, "run_times": {"this_property": ["HSE06 single point with band energies (7 atoms, 147 k-points, bands at 7 k-points): 16 s on 16 vCPUs (AMD EPYC)."]}}